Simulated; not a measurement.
{"formula": "Cs2RbAlSb2", "space_group": "Ibam", "property": "refractive index and optical absorption", "method": {"name": "r²SCAN+rVV10 by independent particles, moved to HSE06's gap, without excitons, local fields, phonons or spin–orbit coupling", "program": "dft", "known_error": "In our tests on 54 crystals with direct gaps over 1.2 eV, it missed the refractive index measured below the gap by 3% on average, while Abbe numbers were about a quarter too high, and absorption near the edge was often only half the measured."}, "notes": ["If p, d or f levels of Sb form a band edge, spin–orbit coupling mixes them, which can brighten a weak or forbidden transition, though not one that parity forbids, and can shrink the spread between polarisations.", "The onsets share the error of HSE06's gap. In our tests on 150 semiconductors to which it gave 1 to 4 eV, HSE06 missed the measured gap by 0.3 eV on average, and was up to about 1 eV too narrow in ionic ones.", "The remaining notes are on the crystal's structure and ground state.", "Without spin–orbit coupling, a narrow gap in r²SCAN+rVV10 of a compound of Sb, Te, Hg or Tl can be too wide as well as too narrow."], "structure": {"cell": {"a": 8.423, "b": 16.304, "c": 7.32}, "sites": [["Cs", "8j", 0.2347, 0.3275, 0], ["Rb", "4a", 0, 0, 0.25], ["Al", "4b", 0.5, 0, 0.25], ["Sb", "8j", 0.1758, 0.5886, 0]], "relaxed_in": "r²SCAN+rVV10", "starting_structure": "a calculated one from the Open Quantum Materials Database"}, "values": {"refractive_index_at_long_wavelengths": 2.63, "electronic_permittivity": 6.9, "refractive_index_at_589_nm": 3.24, "refractive_index_at_589_nm_by_polarisation": {"along a": 3.44, "along b": 3.01, "along c": 3.25}, "birefringence_at_long_wavelengths": 0.142, "birefringence_at_589_nm": 0.431, "abbe_number": null, "onset_of_direct_absorption_at_1_per_μm_eV": 1.73, "onset_above_band_gap_eV": 0.37, "onset_of_direct_absorption_at_10_per_μm_eV": 2.06, "direct_absorption_at_589_nm_per_μm": 10, "efficiency_of_an_ideal_solar_cell_0.5_μm_thick_by_direct_absorption_percent": 21.0}, "ground_state": {"method": "r²SCAN+rVV10", "program": "dft", "energy_above_hull_meV_per_atom": 0, "magnetic_order": "none"}, "notes_on_the_results": {"notes": ["Every transition is moved up by 0.30 eV, which makes the least direct gap 1.37 eV, as in HSE06. That is also its band gap, to within 0.02 eV.", "The transition across r²SCAN+rVV10's least direct gap, at Γ, is forbidden or nearly so: its Kane energy 2|p|²/m is under 0.01 eV. The first transition at that point whose mean Kane energy is 1 eV or more lies 0.33 eV higher.", "Direct absorption that is under 1 per μm, but can still matter in a thick piece, begins at the least direct gap of 1.37 eV.", "Some polarisation reaches 1 per μm at 1.70 eV, and at 1.82 eV all of them do, a spread of 0.12 eV. By axis, it is first reached at 1.70 eV along a, 1.74 eV along b and 1.82 eV along c.", "Up to 8 eV, the mean ε₂, smoothed by 0.1 eV, has peaks of 9.7 at 3.2 eV and 12 at 4.0 eV.", "Light of 589 nm lies above the direct gap, so the index there is the real part of a complex one, which we haven't tested and which can change fast with the wavelength. The mean index doesn't rise from 656 nm to 486, where it is 3.25 and 3.10, so it has no Abbe number.", "Sunlight (AM1.5G) offers 34.5 mA/cm² above the band gap of 1.36 eV, of which a film 500 nm thick on a mirror, with no reflection at its front, absorbs 21.8. With only the radiative loss of a perfect absorber with that gap, a film's efficiency would be 21.0%."]}, "run_times": {"this_property": ["HSE06 single point with band energies (12 atoms, 32 k-points, bands at 6 k-points): 29 s on 32 vCPUs (Intel Xeon).", "r²SCAN+rVV10 single point with independent-particle optics (12 atoms, 32 k-points, 144 bands, k·p interpolation between the k-points): 2.5 min on 4 vCPUs (Intel Xeon).", "r²SCAN+rVV10 single point with independent-particle optics (12 atoms, 32 k-points, 1 k-point for the optics, 22 empty bands): 71 s on 4 vCPUs (Intel Xeon).", "Together these used 30 vCPU-minutes."]}}